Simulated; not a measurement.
{"formula": "Pt2Ag2B", "space_group": "P4/mbm", "property": "orbital make-up of the electronic states", "method": {"name": "r²SCAN, with Löwdin's projections of the states", "program": "our DFT code", "known_error": "In our tests on 61 crystals, our DFT code and VASP agreed within 0.05 eV on a centre and 1 point on a share nine times in ten, but another choice of orbitals often changes a share by 10 to 60% of itself, and typically moves a centre by 0.1 eV, or by 0.3 for an early metal's d and 0.7 for a metal's p."}, "notes": ["Our DFT code projects the states on free atoms' orbitals, made orthogonal by Löwdin's method, and our own script averages over energy, so counts and shares are approximate.", "A shell's centre is the mean energy of the middle 80% of its filled states, over all its element's atoms, and its marks are the means around their 10% and 90% points. Its count includes its share of the bonds, so a formally empty shell has one too.", "Energies are from the Fermi level, and states are counted down to −12 eV, or −17 for B 2p. A shell may have gaps between its marks, so its centre is a mean and needn't be a level. Weight in a distant band can pull a mark far out, and the centre too.", "Densities of states are of both spins, and are converged to about 5%, except beside narrow peaks and in dips. Those at the Fermi level are averaged over about 0.1 eV, so beside a steep edge they take in its tail.", "These states are calculated without spin–orbit coupling, which would split Pt 5d."], "caution": "Some of these results are doubtful; see the notes after them.", "structure": {"cell": {"a": 5.591, "c": 4.9}, "sites": [["Pt", "4g", 0.1655, 0.6655, 0], ["Ag", "4h", 0.3286, 0.8286, 0.5], ["B", "2a", 0, 0, 0]], "relaxed_in": "r²SCAN", "starting_structure": "a calculated one from the Open Quantum Materials Database"}, "values": {"filled_shells": {"Pt 5d": {"electrons_per_atom": 8.9, "centre_eV": -3.95, "lower_mark_eV": -6.5, "upper_mark_eV": -1.7}, "Ag 4d": {"electrons_per_atom": 9.9, "centre_eV": -4.52, "lower_mark_eV": -6.0, "upper_mark_eV": -2.8}, "B 2p": {"electrons_per_atom": 2.5, "centre_eV": -4.97, "lower_mark_eV": -7.6, "upper_mark_eV": -1.7}}, "states_at_the_fermi_level_per_eV_per_atom": 0.13, "mean_states_per_eV_per_atom_in_ranges_from_the_fermi_level": {"−1.5 to 0 eV": 0.27, "−0.3 to 0 eV": 0.12, "0 to 0.3 eV": 0.14, "0 to 1.5 eV": 0.25}, "shares_at_the_fermi_level_percent": {"Pt 5d": 33, "B 2p": 15, "Ag 4d": 9, "the rest": 43}, "states_at_the_fermi_level_per_eV_per_atom_of_its_element": {"Pt 5d": 0.11, "Ag 4d": 0.028, "B 2p": 0.096}}, "ground_state": {"method": "r²SCAN", "program": "our DFT code", "energy_above_hull_meV_per_atom": 0, "magnetic_order": "none"}, "notes_on_the_results": {"notes": ["Within 1.5 eV of the Fermi level the density of states, per eV and atom and averaged over about 0.1 eV, is highest (0.60) at the lower end of that range. Within 1.5 eV of the Fermi level it is lowest (0.12) at −0.25 eV.", "The rest of the states lies in shells that aren't named, such as most elements' outer s, or in no orbital, as between the atoms. At the Fermi level it is so large that the named shells are a poor description. Most metals' empty p shells aren't projected on, so their neighbours' counts and shares take in part of that weight."]}, "run_times": {"this_property": ["Our DFT code, r²SCAN single point with density of states (10 atoms, 7×7×7 k-mesh, 2,016-point k-mesh for the density of states): 19 s on 16 vCPUs (AMD EPYC)."]}}